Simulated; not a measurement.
{"formula": "YbIrSn", "space_group": "P-62m", "property": "plasma frequency and Fermi velocity", "method": {"name": "r²SCAN", "program": "The DFT code and BoltzTraP2 26.3.1", "known_error": "In our tests on 28 metals, its plasma frequencies missed the measured ones by 13% in the median and were mostly too high, most of all in the magnets Fe and FeSn, at 1.7 and 2.6 times the measured."}, "notes": ["BoltzTraP2 interpolated the bands from 629 irreducible k-points. The sums over the Fermi surface are at 300 K, without spin–orbit coupling. The plasma frequency is Drude's, unscreened. All electrons are taken to have one mean free path λ, which isn't calculated. Correlations that make electrons heavier are left out.", "The remaining notes are on the crystal's structure and ground state.", "A real form can lie above another if it is made at high pressure or temperature. DFT can also misrank two forms, as r²SCAN puts rutile above anatase, and hcp Co above bcc.", "r²SCAN binds trivalent Yb too weakly, by about 0.6 eV for each Yb atom beyond its usual error, and divalent YbCl₂ by 0.4, in our tests against measurement. It also puts Yb's filled 4f levels too high, which narrows the gap of a compound of divalent Yb or closes it."], "caution": "The crystal's structure or ground state is in some doubt; see the notes after the results.", "structure": {"cell": {"a": 7.309, "c": 4.052}, "sites": [["Yb", "3f", 0.4082, 0, 0], ["Ir", "1a", 0, 0, 0], ["Ir", "2d", "1/3", "2/3", 0.5], ["Sn", "3g", 0.7418, 0, 0.5]], "relaxed_in": "r²SCAN", "starting_structure": "a calculated one from the Materials Project"}, "values": {"plasma_frequency_eV": 2.38, "rms_fermi_velocity_1e5_m_per_s": 2.26, "resistivity_times_mean_free_path_1e-16_ohm_m2": 21.1, "lowest_plasma_frequency_eV": 2.26, "highest_plasma_frequency_eV": 2.6, "resistivity_times_mean_free_path_along_best_axis_1e-16_ohm_m2": 16.6, "resistivity_times_mean_free_path_along_worst_axis_1e-16_ohm_m2": 24.5}, "ground_state": {"method": "r²SCAN", "program": "dft", "energy_above_hull_meV_per_atom": 7, "magnetic_order": "none"}, "notes_on_the_results": {"notes": ["The plasma frequency is 2.26 eV in the ab plane and 2.60 along c, with a root mean square of 2.38. On their own k-mesh, these sums have 0.88 states per eV and atom at the Fermi level.", "The resistivity times λ is 24.5 × 10⁻¹⁶ Ω m² in the ab plane and 16.6 along c, with a harmonic mean of 21.1.", "The remaining notes are on the crystal's structure and ground state.", "The crystal lies 7 meV per atom above another structure of this formula, one built by analogy with a form of YIrSn, in space group Pnma.", "Spin–orbit coupling takes the ground state's density of states at the Fermi level from 0.93 to 1.97 per eV per atom. So large a change may come from a sharp peak, and is then unreliable."]}, "run_times": {"this_property": ["r²SCAN single point with band energies (9 atoms, 360 k-points, bands at 56 k-points): 77 s on 4 vCPUs (AMD EPYC).", "r²SCAN single point with band energies, 6 runs (9 atoms, 360 k-points): from 24 s (bands at 108 k-points) to 83 s (bands at 629 k-points) on 16 vCPUs (AMD EPYC), summing to 4.6 min.", "BoltzTraP2, band interpolation and Boltzmann transport, 4 runs (9 atoms, 25 bands): from 8 s (252 irreducible k-points) to 16 s (629 irreducible k-points) on 4 vCPUs (AMD EPYC), summing to 43 s.", "Together these used 81 vCPU-minutes."]}}